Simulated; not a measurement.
{"formula": "Ti6MoRu", "space_group": "I4/mmm", "property": "orbital make-up of the electronic states", "method": {"name": "r²SCAN, with Löwdin's projections of the states", "program": "our DFT code", "known_error": "In our tests on 61 crystals, our DFT code and VASP agreed within 0.05 eV on a centre and 1 point on a share nine times in ten, but another choice of orbitals often changes a share by 10 to 60% of itself, and typically moves a centre by 0.1 eV, or by 0.3 for an early metal's d and 0.7 for a metal's p."}, "notes": ["Our DFT code projects the states on free atoms' orbitals, made orthogonal by Löwdin's method, and our own script averages over energy, so counts and shares are approximate.", "A shell's centre is the mean energy of the middle 80% of its filled states, over all its element's atoms, and its marks are the means around their 10% and 90% points. Its count includes its share of the bonds, so a formally empty shell has one too.", "Energies are from the Fermi level, and states are counted down to −12 eV, or −17 for Ti 3d and Mo 4d. A shell may have gaps between its marks, so its centre is a mean and needn't be a level. Weight in a distant band can pull a mark far out, and the centre too.", "Densities of states are of both spins, and are converged to about 5%, except beside narrow peaks and in dips. Those at the Fermi level are averaged over about 0.1 eV, so beside a steep edge they take in its tail.", "The rest of the states lies in shells that aren't named, such as most elements' outer s, or in no orbital, as between the atoms. Most metals' empty p shells aren't projected on, so their neighbours' counts and shares take in part of that weight.", "The remaining notes are on the crystal's structure and ground state.", "r²SCAN can give a metal moments that are too large, or that the real one lacks, and can choose the wrong order."], "values": {"filled_shells": {"Ti 3d": {"electrons_per_atom": 2.9, "centre_eV": -1.3, "lower_mark_eV": -3.1, "upper_mark_eV": -0.3}, "Mo 4d": {"electrons_per_atom": 5.6, "centre_eV": -1.74, "lower_mark_eV": -3.5, "upper_mark_eV": -0.4}, "Ru 4d": {"electrons_per_atom": 7.4, "centre_eV": -2.66, "lower_mark_eV": -3.6, "upper_mark_eV": -1.1}}, "states_at_the_fermi_level_per_eV_per_atom": 0.83, "mean_states_per_eV_per_atom_in_ranges_from_the_fermi_level": {"−1.5 to 0 eV": 1.34, "−0.3 to 0 eV": 1.29, "0 to 0.3 eV": 0.95, "0 to 1.5 eV": 0.86}, "shares_at_the_fermi_level_percent": {"Ti 3d": 69, "Mo 4d": 7, "Ru 4d": 4, "the rest": 20}, "states_at_the_fermi_level_per_eV_per_atom_of_its_element": {"Ti 3d": 0.76, "Mo 4d": 0.5, "Ru 4d": 0.23}}, "structure": {"cell": {"a": 4.432, "c": 13.267}, "sites": [["Ti", "4e", 0, 0, 0.2486], ["Ti", "8g", 0, 0.5, 0.1114], ["Mo", "2a", 0, 0, 0], ["Ru", "2b", 0, 0, 0.5]], "relaxed_in": "r²SCAN", "starting_structure": "a calculated one from the Alexandria database"}, "ground_state": {"method": "r²SCAN", "program": "our DFT code", "energy_above_hull_meV_per_atom": 50, "magnetic_order": "antiferromagnetic"}, "notes_on_the_results": {"notes": ["Within 1.5 eV of the Fermi level the density of states, per eV and atom and averaged over about 0.1 eV, is highest (1.76) at −0.55 eV. It stays above half of that from −1.93 to −0.03 eV, which reaches beyond those 1.5 eV. Within 1.5 eV of the Fermi level it is lowest (0.57) at +1.00 eV."]}, "run_times": {"this_property": ["Our DFT code, r²SCAN single point with density of states (8 atoms, 9×9×9 k-mesh, 16×16×16 k-mesh for the density of states, spin-polarised): 95 s on 16 vCPUs (AMD EPYC)."]}}